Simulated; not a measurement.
{"series": "A free film of monoclinic (P2₁/c) Hf0.5Zr0.5O2 with (101) faces, 8 layers of cations thick, at its crystal's own lattice, with both faces ended alike", "what_changes": "the ending", "about": "These values are gathered from the members' own records, and the series may have further members that aren't given here. A pair of members is compared in the methods that have both. The methods disagree on it if two put it in opposite orders, each by more than any stated margin, and it's otherwise too close to tell if one is within that margin. Signs are counted likewise. A percentage is null where the mean size is within the margin. Agreement between methods doesn't show that they're right.", "quantities": [{"quantity": "the film's gap, in eV", "methods_and_checks": [{"for": ["bare"], "about": "Single points, in VASP unless another code is named, on r²SCAN+rVV10 structures that the learned potential PET-MAD searched, at 0 K with static nuclei. One-shot HSE06 is HSE06's energy and levels on r²SCAN+rVV10's orbitals, without self-consistency. The crystals' ionisation energies in HSE06, one-shot or self-consistent, against 9 from photoemission on oxides and GaN: 7% off on average (our mark is 10%), and 3 are too large in size; the changes between them are 71% off (mark 50%), and 24 of 27 go the right way. This missed our marks. A search with twice the effort, from another seed, found a lower form, by over 0.02 J/m², in 0 of 40 bare films that keep their phase. The largest gain was 0.00 J/m², or 0% of their mean surface energy. The records give the forms so found, but a film with no such start may have missed as much. One-shot gaps are wider than self-consistent ones by 10% in TiO2, 32% in CeO2, and within 5% of them in our other compounds that had both."}, {"for": ["2 × (H2O taken up) on each face", "3 × (H2O taken up) on each face"], "about": "Single points, in VASP unless another code is named, on r²SCAN+rVV10 structures that the learned potential PET-MAD searched, at 0 K with static nuclei. One-shot HSE06 is HSE06's energy and levels on r²SCAN+rVV10's orbitals, without self-consistency. The crystals' ionisation energies in HSE06, one-shot or self-consistent, against 9 from photoemission on oxides and GaN: 7% off on average (our mark is 10%), and 3 are too large in size; the changes between them are 71% off (mark 50%), and 24 of 27 go the right way. This missed our marks. A search with twice the effort, from another seed, found a lower form, by over 0.02 J/m², in 3 of 34 films with an ending or moved ions that keep their phase. The largest gain was 0.09 J/m², or 8% of their mean surface energy. The records give the forms so found, but a film with no such start may have missed as much. With hydrogen on the faces, the levels depend on which of several nearly tied arrangements is lowest. In 33 of our first 94 watered films with several forms, those within 0.1 eV of each other differed by over 0.5 eV in the vacuum's step, and by up to 1.9 eV, or 30% of an ionisation energy. One-shot gaps are wider than self-consistent ones by 10% in TiO2, 32% in CeO2, and within 5% of them in our other compounds that had both."}], "members": [{"member": "bare", "r²SCAN+rVV10": 4.62, "one-shot HSE06": 5.7, "HSE06": 5.52}, {"member": "2 × (H2O taken up) on each face", "note": "The bare film that its change counts from lies on another cut of the crystal, so that change includes rearranging the film from one cut to the other.", "r²SCAN+rVV10": 4.56, "one-shot HSE06": 5.78}, {"member": "3 × (H2O taken up) on each face", "note": "The bare film that its change counts from lies on another cut of the crystal, so that change includes rearranging the film from one cut to the other.", "r²SCAN+rVV10": 4.55, "one-shot HSE06": 5.74}], "agreement": {"margin": 0.05, "all methods": {"on_each_member's_sign": {"agree": 3, "disagree": 0}, "on_each_pair's_order": {"agree": 0, "disagree": 1, "too_close_to_tell": 2}}, "one-shot HSE06 against r²SCAN+rVV10": {"on_each_member's_sign": {"agree": 3, "disagree": 0}, "on_each_pair's_order": {"agree": 0, "disagree": 1, "too_close_to_tell": 2}, "mean_difference": 1.16, "mean_absolute_difference_as_percent_of_the_mean_size": 25.4, "mean_absolute_difference_in_changes_between_members_as_percent_of_their_mean_size": null}}}, {"quantity": "the crystal's ionisation energy through the film's faces, as their mean, in eV", "methods_and_checks": [{"for": ["bare"], "about": "Single points, in VASP unless another code is named, on r²SCAN+rVV10 structures that the learned potential PET-MAD searched, at 0 K with static nuclei. One-shot HSE06 is HSE06's energy and levels on r²SCAN+rVV10's orbitals, without self-consistency. The crystals' ionisation energies in HSE06, one-shot or self-consistent, against 9 from photoemission on oxides and GaN: 7% off on average (our mark is 10%), and 3 are too large in size; the changes between them are 71% off (mark 50%), and 24 of 27 go the right way. This missed our marks. A search with twice the effort, from another seed, found a lower form, by over 0.02 J/m², in 0 of 40 bare films that keep their phase. The largest gain was 0.00 J/m², or 0% of their mean surface energy. The records give the forms so found, but a film with no such start may have missed as much. One-shot gaps are wider than self-consistent ones by 10% in TiO2, 32% in CeO2, and within 5% of them in our other compounds that had both."}, {"for": ["2 × (H2O taken up) on each face", "3 × (H2O taken up) on each face"], "about": "Single points, in VASP unless another code is named, on r²SCAN+rVV10 structures that the learned potential PET-MAD searched, at 0 K with static nuclei. One-shot HSE06 is HSE06's energy and levels on r²SCAN+rVV10's orbitals, without self-consistency. The crystals' ionisation energies in HSE06, one-shot or self-consistent, against 9 from photoemission on oxides and GaN: 7% off on average (our mark is 10%), and 3 are too large in size; the changes between them are 71% off (mark 50%), and 24 of 27 go the right way. This missed our marks. A search with twice the effort, from another seed, found a lower form, by over 0.02 J/m², in 3 of 34 films with an ending or moved ions that keep their phase. The largest gain was 0.09 J/m², or 8% of their mean surface energy. The records give the forms so found, but a film with no such start may have missed as much. With hydrogen on the faces, the levels depend on which of several nearly tied arrangements is lowest. In 33 of our first 94 watered films with several forms, those within 0.1 eV of each other differed by over 0.5 eV in the vacuum's step, and by up to 1.9 eV, or 30% of an ionisation energy. One-shot gaps are wider than self-consistent ones by 10% in TiO2, 32% in CeO2, and within 5% of them in our other compounds that had both."}], "members": [{"member": "bare", "r²SCAN+rVV10": 6.23, "one-shot HSE06": 6.97, "HSE06": 6.89}, {"member": "2 × (H2O taken up) on each face", "note": "The bare film that its change counts from lies on another cut of the crystal, so that change includes rearranging the film from one cut to the other.", "r²SCAN+rVV10": 7.09, "one-shot HSE06": 7.83}, {"member": "3 × (H2O taken up) on each face", "note": "The bare film that its change counts from lies on another cut of the crystal, so that change includes rearranging the film from one cut to the other.", "r²SCAN+rVV10": 6.13, "one-shot HSE06": 6.86}], "agreement": {"margin": 0.05, "all methods": {"on_each_member's_sign": {"agree": 3, "disagree": 0}, "on_each_pair's_order": {"agree": 3, "disagree": 0}}, "one-shot HSE06 against r²SCAN+rVV10": {"on_each_member's_sign": {"agree": 3, "disagree": 0}, "on_each_pair's_order": {"agree": 3, "disagree": 0}, "mean_difference": 0.737, "mean_absolute_difference_as_percent_of_the_mean_size": 11.4, "mean_absolute_difference_in_changes_between_members_as_percent_of_their_mean_size": 1.0}}}, {"quantity": "the mean surface stress, in N/m", "methods_and_checks": [{"for": ["bare"], "about": "Single points, in VASP unless another code is named, on r²SCAN+rVV10 structures that the learned potential PET-MAD searched, at 0 K with static nuclei. One-shot HSE06 is HSE06's energy and levels on r²SCAN+rVV10's orbitals, without self-consistency. It hasn't been checked against measurements. A search with twice the effort, from another seed, found a lower form, by over 0.02 J/m², in 0 of 40 bare films that keep their phase. The largest gain was 0.00 J/m², or 0% of their mean surface energy. The records give the forms so found, but a film with no such start may have missed as much."}, {"for": ["2 × (H2O taken up) on each face", "3 × (H2O taken up) on each face"], "about": "Single points, in VASP unless another code is named, on r²SCAN+rVV10 structures that the learned potential PET-MAD searched, at 0 K with static nuclei. One-shot HSE06 is HSE06's energy and levels on r²SCAN+rVV10's orbitals, without self-consistency. It hasn't been checked against measurements. A search with twice the effort, from another seed, found a lower form, by over 0.02 J/m², in 3 of 34 films with an ending or moved ions that keep their phase. The largest gain was 0.09 J/m², or 8% of their mean surface energy. The records give the forms so found, but a film with no such start may have missed as much."}], "members": [{"member": "bare", "r²SCAN+rVV10": 0.47}, {"member": "2 × (H2O taken up) on each face", "note": "The bare film that its change counts from lies on another cut of the crystal, so that change includes rearranging the film from one cut to the other.", "r²SCAN+rVV10": 0.08}, {"member": "3 × (H2O taken up) on each face", "note": "The bare film that its change counts from lies on another cut of the crystal, so that change includes rearranging the film from one cut to the other.", "r²SCAN+rVV10": -0.12}]}, {"quantity": "the mean surface energy of its two faces, against free H2O at 0 K, in J/m²", "methods_and_checks": ["Single points, in VASP unless another code is named, on r²SCAN+rVV10 structures that the learned potential PET-MAD searched, at 0 K with static nuclei. One-shot HSE06 is HSE06's energy and levels on r²SCAN+rVV10's orbitals, without self-consistency. r²SCAN+rVV10's adsorption energies of water, with no vibrations, against 10 heats measured on oxides' powders: 39% off on average (our mark is 25%), and 10 are too large in size; the changes between them are 59% off (mark 50%), and 26 of 33 go the right way. This missed our marks. r²SCAN+rVV10's adsorption energies of water and ammonia, with no vibrations, against 6 from thermal desorption off single faces of TiO2 and MgO: 24% off on average (our mark is 25%), and 5 are too large in size; the changes between them are 40% off (mark 50%), and 6 of 6 go the right way. This met our marks. r²SCAN+rVV10's surface energies with water, against 7 measured on powders: 62% off on average (our mark is 25%), and 0 are too large in size; the changes between them are 92% off (mark 50%), and 13 of 17 go the right way. This missed our marks. A search with twice the effort, from another seed, found a lower form, by over 0.02 J/m², in 3 of 34 films with an ending or moved ions that keep their phase. The largest gain was 0.09 J/m², or 8% of their mean surface energy. The records give the forms so found, but a film with no such start may have missed as much."], "members": [{"member": "2 × (H2O taken up) on each face", "note": "The bare film that its change counts from lies on another cut of the crystal, so that change includes rearranging the film from one cut to the other.", "r²SCAN+rVV10": 0.445, "r²SCAN": 0.311, "PBEsol": 0.285, "LDA": 0.23, "one-shot HSE06": 0.302}, {"member": "3 × (H2O taken up) on each face", "note": "The bare film that its change counts from lies on another cut of the crystal, so that change includes rearranging the film from one cut to the other.", "r²SCAN+rVV10": 0.064, "r²SCAN": -0.017, "PBEsol": -0.045, "LDA": -0.229, "one-shot HSE06": 0.034}], "agreement": {"margin": 0.02, "all methods": {"on_each_member's_sign": {"agree": 1, "disagree": 1}, "on_each_pair's_order": {"agree": 1, "disagree": 0}}, "r²SCAN against r²SCAN+rVV10": {"on_each_member's_sign": {"agree": 1, "disagree": 0, "too_close_to_tell": 1}, "on_each_pair's_order": {"agree": 1, "disagree": 0}, "mean_difference": -0.108, "mean_absolute_difference_as_percent_of_the_mean_size": 42.2, "mean_absolute_difference_in_changes_between_members_as_percent_of_their_mean_size": 13.9}, "PBEsol against r²SCAN+rVV10": {"on_each_member's_sign": {"agree": 1, "disagree": 1}, "on_each_pair's_order": {"agree": 1, "disagree": 0}, "mean_difference": -0.135, "mean_absolute_difference_as_percent_of_the_mean_size": 52.8, "mean_absolute_difference_in_changes_between_members_as_percent_of_their_mean_size": 13.4}, "LDA against r²SCAN+rVV10": {"on_each_member's_sign": {"agree": 1, "disagree": 1}, "on_each_pair's_order": {"agree": 1, "disagree": 0}, "mean_difference": -0.254, "mean_absolute_difference_as_percent_of_the_mean_size": 99.8, "mean_absolute_difference_in_changes_between_members_as_percent_of_their_mean_size": 20.5}, "one-shot HSE06 against r²SCAN+rVV10": {"on_each_member's_sign": {"agree": 2, "disagree": 0}, "on_each_pair's_order": {"agree": 1, "disagree": 0}, "mean_difference": -0.0865, "mean_absolute_difference_as_percent_of_the_mean_size": 34.0, "mean_absolute_difference_in_changes_between_members_as_percent_of_their_mean_size": 29.7}}}, {"quantity": "the film's energy over the compound's usual crystal, against free H2O at 0 K, in meV per cation", "methods_and_checks": ["Single points, in VASP unless another code is named, on r²SCAN+rVV10 structures that the learned potential PET-MAD searched, at 0 K with static nuclei. One-shot HSE06 is HSE06's energy and levels on r²SCAN+rVV10's orbitals, without self-consistency. r²SCAN+rVV10's adsorption energies of water, with no vibrations, against 10 heats measured on oxides' powders: 39% off on average (our mark is 25%), and 10 are too large in size; the changes between them are 59% off (mark 50%), and 26 of 33 go the right way. This missed our marks. r²SCAN+rVV10's adsorption energies of water and ammonia, with no vibrations, against 6 from thermal desorption off single faces of TiO2 and MgO: 24% off on average (our mark is 25%), and 5 are too large in size; the changes between them are 40% off (mark 50%), and 6 of 6 go the right way. This met our marks. r²SCAN+rVV10's surface energies with water, against 7 measured on powders: 62% off on average (our mark is 25%), and 0 are too large in size; the changes between them are 92% off (mark 50%), and 13 of 17 go the right way. This missed our marks. A search with twice the effort, from another seed, found a lower form, by over 0.02 J/m², in 3 of 34 films with an ending or moved ions that keep their phase. The largest gain was 0.09 J/m², or 8% of their mean surface energy. The records give the forms so found, but a film with no such start may have missed as much."], "members": [{"member": "2 × (H2O taken up) on each face", "note": "The bare film that its change counts from lies on another cut of the crystal, so that change includes rearranging the film from one cut to the other.", "r²SCAN+rVV10": 142.9, "r²SCAN": 100.0, "PBEsol": 91.5, "LDA": 73.8, "one-shot HSE06": 96.9}, {"member": "3 × (H2O taken up) on each face", "note": "The bare film that its change counts from lies on another cut of the crystal, so that change includes rearranging the film from one cut to the other.", "r²SCAN+rVV10": 20.5, "r²SCAN": -5.5, "PBEsol": -14.6, "LDA": -73.6, "one-shot HSE06": 10.8}], "agreement": {"margin": 3.0, "all methods": {"on_each_member's_sign": {"agree": 1, "disagree": 1}, "on_each_pair's_order": {"agree": 1, "disagree": 0}}, "r²SCAN against r²SCAN+rVV10": {"on_each_member's_sign": {"agree": 1, "disagree": 1}, "on_each_pair's_order": {"agree": 1, "disagree": 0}, "mean_difference": -34.5, "mean_absolute_difference_as_percent_of_the_mean_size": 42.2, "mean_absolute_difference_in_changes_between_members_as_percent_of_their_mean_size": 13.8}, "PBEsol against r²SCAN+rVV10": {"on_each_member's_sign": {"agree": 1, "disagree": 1}, "on_each_pair's_order": {"agree": 1, "disagree": 0}, "mean_difference": -43.2, "mean_absolute_difference_as_percent_of_the_mean_size": 52.9, "mean_absolute_difference_in_changes_between_members_as_percent_of_their_mean_size": 13.3}, "LDA against r²SCAN+rVV10": {"on_each_member's_sign": {"agree": 1, "disagree": 1}, "on_each_pair's_order": {"agree": 1, "disagree": 0}, "mean_difference": -81.6, "mean_absolute_difference_as_percent_of_the_mean_size": 99.9, "mean_absolute_difference_in_changes_between_members_as_percent_of_their_mean_size": 20.4}, "one-shot HSE06 against r²SCAN+rVV10": {"on_each_member's_sign": {"agree": 2, "disagree": 0}, "on_each_pair's_order": {"agree": 1, "disagree": 0}, "mean_difference": -27.9, "mean_absolute_difference_as_percent_of_the_mean_size": 34.1, "mean_absolute_difference_in_changes_between_members_as_percent_of_their_mean_size": 29.7}}}, {"quantity": "the energy of the change from the bare film, against free H2O at 0 K, in eV for each (H2O taken up)", "methods_and_checks": ["Single points, in VASP unless another code is named, on r²SCAN+rVV10 structures that the learned potential PET-MAD searched, at 0 K with static nuclei. One-shot HSE06 is HSE06's energy and levels on r²SCAN+rVV10's orbitals, without self-consistency. r²SCAN+rVV10's adsorption energies of water, with no vibrations, against 10 heats measured on oxides' powders: 39% off on average (our mark is 25%), and 10 are too large in size; the changes between them are 59% off (mark 50%), and 26 of 33 go the right way. This missed our marks. r²SCAN+rVV10's adsorption energies of water and ammonia, with no vibrations, against 6 from thermal desorption off single faces of TiO2 and MgO: 24% off on average (our mark is 25%), and 5 are too large in size; the changes between them are 40% off (mark 50%), and 6 of 6 go the right way. This met our marks. r²SCAN+rVV10's surface energies with water, against 7 measured on powders: 62% off on average (our mark is 25%), and 0 are too large in size; the changes between them are 92% off (mark 50%), and 13 of 17 go the right way. This missed our marks. A search with twice the effort, from another seed, found a lower form, by over 0.02 J/m², in 3 of 34 films with an ending or moved ions that keep their phase. The largest gain was 0.09 J/m², or 8% of their mean surface energy. The records give the forms so found, but a film with no such start may have missed as much."], "members": [{"member": "2 × (H2O taken up) on each face", "note": "The bare film that its change counts from lies on another cut of the crystal, so that change includes rearranging the film from one cut to the other.", "r²SCAN+rVV10": -2.008, "r²SCAN": -1.869, "PBEsol": -1.785, "LDA": -2.168, "one-shot HSE06": -1.706}, {"member": "3 × (H2O taken up) on each face", "note": "The bare film that its change counts from lies on another cut of the crystal, so that change includes rearranging the film from one cut to the other.", "r²SCAN+rVV10": -1.665, "r²SCAN": -1.528, "PBEsol": -1.473, "LDA": -1.838, "one-shot HSE06": -1.366}], "agreement": {"margin": 0.03, "all methods": {"on_each_member's_sign": {"agree": 2, "disagree": 0}, "on_each_pair's_order": {"agree": 1, "disagree": 0}}, "r²SCAN against r²SCAN+rVV10": {"on_each_member's_sign": {"agree": 2, "disagree": 0}, "on_each_pair's_order": {"agree": 1, "disagree": 0}, "mean_difference": 0.138, "mean_absolute_difference_as_percent_of_the_mean_size": 7.5, "mean_absolute_difference_in_changes_between_members_as_percent_of_their_mean_size": 0.6}, "PBEsol against r²SCAN+rVV10": {"on_each_member's_sign": {"agree": 2, "disagree": 0}, "on_each_pair's_order": {"agree": 1, "disagree": 0}, "mean_difference": 0.208, "mean_absolute_difference_as_percent_of_the_mean_size": 11.3, "mean_absolute_difference_in_changes_between_members_as_percent_of_their_mean_size": 9.0}, "LDA against r²SCAN+rVV10": {"on_each_member's_sign": {"agree": 2, "disagree": 0}, "on_each_pair's_order": {"agree": 1, "disagree": 0}, "mean_difference": -0.167, "mean_absolute_difference_as_percent_of_the_mean_size": 9.1, "mean_absolute_difference_in_changes_between_members_as_percent_of_their_mean_size": 3.8}, "one-shot HSE06 against r²SCAN+rVV10": {"on_each_member's_sign": {"agree": 2, "disagree": 0}, "on_each_pair's_order": {"agree": 1, "disagree": 0}, "mean_difference": 0.3, "mean_absolute_difference_as_percent_of_the_mean_size": 16.4, "mean_absolute_difference_in_changes_between_members_as_percent_of_their_mean_size": 0.9}}}]}